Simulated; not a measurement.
{"formula": "C8H8N2Na2O14U", "space_group": "P-1", "property": "spin–orbit splittings at the band edges", "method": {"name": "r²SCAN with spin–orbit coupling", "program": "dft", "known_error": "In our tests on 11 semiconductors with no atom heavier than tellurium, r²SCAN's split-off energies were typically 5% under the measured ones (in Carrier and Wei, arXiv:cond-mat/0403409), while its gaps are usually too narrow, and its spin splittings have had only one test against measurement (Sakano et al., arXiv:1205.3005)."}, "notes": ["The bands, and so the gap, were made self-consistent with spin–orbit coupling, with no atom moved.", "The crystal has an inversion, which with time reversal keeps every level twofold, so no band's spins are split.", "Coordinates of k are in the reciprocal axes of the conventional cell.", "The remaining notes are on the crystal's structure and ground state.", "In our tests on UO₂, CeO₂ and CeF₃, the gap in r²SCAN+U was about 1 to 3 eV too narrow (against the measured gaps in Chen and Kaltsoyannis, J. Phys. Chem. C 126, 11426, 2022; Lukens et al., Chemical Science, 2023; and Itoh et al., Journal of Luminescence, 2009).", "With spin–orbit coupling a gap in r²SCAN+U is usually too narrow, so it needn't be nearer the real one than the gap without."], "structure": {"cell": {"a": 5.741, "b": 6.543, "c": 10.193, "alpha": 75.93, "beta": 84.11, "gamma": 80.78}, "sites": [["Na", "2i", 0.2155, 0.1518, 0.5052], ["U", "1a", 0, 0, 0], ["C", "2i", 0.1119, 0.503, 0.1999], ["C", "2i", 0.3311, 0.4986, 0.1034], ["C", "2i", 0.3818, 0.8206, 0.7608], ["C", "2i", 0.4624, 0.6494, 0.883], ["O", "2i", 0.0404, 0.3316, 0.8377], ["O", "2i", 0.0832, 0.3545, 0.2967], ["O", "2i", 0.1673, 0.8769, 0.3922], ["O", "2i", 0.2373, 0.972, 0.7927], ["O", "2i", 0.2341, 0.0485, 0.0852], ["O", "2i", 0.3922, 0.3687, 0.6237], ["O", "2i", 0.4435, 0.8052, 0.6435], ["N", "2i", 0.3031, 0.645, 0.9878], ["H", "2i", 0.1483, 0.9622, 0.3013], ["H", "2i", 0.2833, 0.3369, 0.704], ["H", "2i", 0.3178, 0.7844, 0.3857], ["H", "2i", 0.3985, 0.5199, 0.6096]], "relaxed_in": "r²SCAN+U (U = 1 eV on uranium)", "starting_structure": "a measured one from the Crystallography Open Database"}, "values": {"r²SCAN_gap_without_the_coupling_eV": 2.08, "r²SCAN_gap_with_the_coupling_eV": 1.98, "valence_top_at": "near k = (−0.08, 0.17, 0.08)", "conduction_bottom_at": "zone-boundary point k = (0, 0, 0.5)", "valence_spin_splitting_meV": 0, "valence_spin_splitting_coefficient_α_eV_Å": 0, "conduction_spin_splitting_meV": 0, "conduction_spin_splitting_coefficient_α_eV_Å": 0}, "ground_state": {"method": "r²SCAN+U", "program": "dft", "energy_above_hull_meV_per_atom": 121, "magnetic_order": "none"}, "notes_on_the_results": {"notes": ["Without the coupling, the conduction edge at Γ has three levels within 210 meV. With it, the second pair of levels there lies 109 meV higher than the first, and the third 626 meV higher. The closest fit to one threefold level has a split-off energy of 351 meV. That doesn't count as a value, since they may be unrelated f levels of U.", "Without the coupling, the valence edge isn't a threefold level that lies clear of the other bands, so it gets no split-off energy."]}, "run_times": {"this_property": ["r²SCAN single point, 2 runs (35 atoms): 9 s (32 k-points) and 16 s (108 k-points) on 16 vCPUs (AMD EPYC).", "r²SCAN single point with band energies, 2 runs (35 atoms, 32 k-points): 7 s (bands at 30 k-points) and 17 s (bands at 116 k-points) on 16 vCPUs (AMD EPYC).", "r²SCAN+SOC single point with band energies (35 atoms, 32 k-points, with a search for the band edges over many further k-points): 30 s on 16 vCPUs (AMD EPYC).", "Together these used 21 vCPU-minutes."]}}